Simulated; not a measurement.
{"formula": "LaY2Ni", "space_group": "Pnma", "property": "orbital make-up of the electronic states", "method": {"name": "r²SCAN, with Löwdin's projections of the states", "program": "our DFT code", "known_error": "In our tests on 61 crystals, our DFT code and VASP agreed within 0.05 eV on a centre and 1 point on a share nine times in ten, but another choice of orbitals often changes a share by 10 to 60% of itself, and typically moves a centre by 0.1 eV, or by 0.3 for an early metal's d and 0.7 for a metal's p."}, "notes": ["Our DFT code projects the states on free atoms' orbitals, made orthogonal by Löwdin's method, and our own script averages over energy, so counts and shares are approximate.", "A shell's centre is the mean energy of the middle 80% of its filled states, over all its element's atoms, and its marks are the means around their 10% and 90% points. Its count includes its share of the bonds, so a formally empty shell has one too.", "Energies are from the Fermi level, and states are counted down to −12 eV, or −17 for La 5d and Y 4d. A shell may have gaps between its marks, so its centre is a mean and needn't be a level. Weight in a distant band can pull a mark far out, and the centre too.", "Densities of states are of both spins, and are converged to about 5%, except beside narrow peaks and in dips. Those at the Fermi level are averaged over about 0.1 eV, so beside a steep edge they take in its tail.", "The rest of the states lies in shells that aren't named, such as most elements' outer s, or in no orbital, as between the atoms. Most metals' empty p shells aren't projected on, so their neighbours' counts and shares take in part of that weight.", "The d shells of La and Y are wide enough to take in part of the neighbours' states, so their weight in the filled states and at the Fermi level can be too high.", "The f shell of La is empty in the free atom, so its count is mixed in from other states, and its weight in the filled states and at the Fermi level depends much on the projection."], "caution": "The crystal's structure or ground state is in some doubt; see the notes after the results.", "values": {"filled_shells": {"La 5d": {"electrons_per_atom": 2.5, "centre_eV": -1.41, "lower_mark_eV": -2.9, "upper_mark_eV": -0.2}, "La 4f": {"electrons_per_atom": 0.2, "centre_eV": -1.3, "lower_mark_eV": -2.4, "upper_mark_eV": -0.2}, "Y 4d": {"electrons_per_atom": 2.0, "centre_eV": -1.28, "lower_mark_eV": -2.8, "upper_mark_eV": -0.2}, "Ni 3d": {"electrons_per_atom": 8.8, "centre_eV": -2.12, "lower_mark_eV": -2.5, "upper_mark_eV": -1.5}}, "states_at_the_fermi_level_per_eV_per_atom": 0.66, "mean_states_per_eV_per_atom_in_ranges_from_the_fermi_level": {"−1.5 to 0 eV": 0.92, "−0.3 to 0 eV": 0.98, "0 to 0.3 eV": 0.91, "0 to 1.5 eV": 1.21}, "shares_at_the_fermi_level_percent": {"Y 4d": 47, "La 5d": 26, "Ni 3d": 7, "La 4f": 3, "the rest": 17}, "states_at_the_fermi_level_per_eV_per_atom_of_its_element": {"La 5d": 0.7, "La 4f": 0.076, "Y 4d": 0.63, "Ni 3d": 0.17}}, "structure": {"cell": {"a": 6.968, "b": 10.008, "c": 6.451}, "sites": [["La", "4c", 0.0486, 0.25, 0.1401], ["Y", "8d", 0.1636, 0.0691, 0.6789], ["Ni", "4c", 0.3784, 0.25, 0.9403]], "relaxed_in": "r²SCAN", "starting_structure": "a calculated one from the Alexandria database"}, "ground_state": {"method": "r²SCAN", "program": "our DFT code", "energy_above_hull_meV_per_atom": 7, "magnetic_order": "ferromagnetic"}, "notes_on_the_results": {"notes": ["Within 1.5 eV of the Fermi level the density of states, per eV and atom and averaged over about 0.1 eV, is highest (1.52) at +1.40 eV. Within 1.5 eV of the Fermi level it is lowest (0.66) at the Fermi level.", "The remaining notes are on the crystal's structure and ground state.", "DFT often gives a metal weak moments that the real one lacks, so this one's may not be real."]}, "run_times": {"this_property": ["Our DFT code, r²SCAN single point with density of states, 2 runs (16 atoms, 120 k-points, 700-point k-mesh for the density of states, spin-polarised): 1.8 to 3.7 min each on 16 vCPUs (AMD EPYC)."]}}